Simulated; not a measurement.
{"step": "RuH2* → RuH* + H*", "face": "CsCl-type RuSi(110)", "about": "Part of a network of reactions for the thermal atomic layer deposition of RuSi on itself. The slab was cut from the crystal at rev-vdW-DF2's lattice (a = 2.931 Å), and is 6.3 Å thick, with its lowest 50% of atoms held and Ru and Si outermost. In rev-vdW-DF2 it had the lowest surface energy of 8 endings of 5 low-index faces that aren't polar, each in its smallest cell, at chemical potentials midway between those of the film's equilibria with its two neighbouring solids. In rev-vdW-DF2's tests of this slab with Cl, CO and an adatom, a finer k-mesh than the energies' moved an energy of adsorption by up to 0.03 eV (1.5%), a wider cell (where the site was the same) by 0.02 eV (1.1%), and more held layers by 0.04 eV (2.2%), where the percentages are of those energies' mean size. The film is taken to be this form of the crystal, though it may grow in another, or be amorphous.", "method": "Plane-wave PAW DFT in our DFT code. rev-vdW-DF2 made the structures and vibrations, from starts that learned potentials proposed, and r²SCAN+rVV10, optB88-vdW and RPBE are single points on those structures. optB88-vdW is close kin to rev-vdW-DF2, so their agreement shows little, and RPBE has no dispersion, so it binds large fragments too weakly. A star marks what is adsorbed. Each fragment is alone in its cell on a clean face, where a film that grows is crowded and rough. Energies are electronic, with no zero-point energy unless they say so. The slab is Ru32Si32, with its lowest 32 atoms held, in a cell of 0.97 nm² by 22.5 Å, with a dipole correction. Its k-mesh is 2×2 shifted for structures and 3×3 for energies, which are extrapolated from a Gaussian smearing of 0.2 eV. Each energy had a search for lower electronic states. rev-vdW-DF2's also tested for a magnet, and the other methods have spin only where it found one. Wavenumbers are with the slab held still, so by the reduced mass the stretch of a bond to one of its atoms is too low, by up to about half where that atom is much the lighter. Reactants and products are each at their lowest found, and apart, from runs that aren't among those timed here. Atoms count as bonded within 1.22 times the sum of their covalent radii plus 0.1 Å, and hollows of different stacking aren't told apart.", "search": "The learned potential PET-MAD began 18 scans and 40 guesses with the bonds half made, and refined the lowest, which it also tried at 24 other places. Another learned potential climbed from 32 copies of the lowest tops. DFT tried 3 of the lowest paths, and a lower one may exist. Moves between sites and conformers are taken to be faster than the step. One calculator jumped between all these structures, which is the likely cause of any warning on its trajectory's energy.", "known_errors": ["Against 15 barriers of small molecules on Ru, Rh, Ir and NiAl, derived from measurements (three are those of functionals that match molecular beams, one of them RPBE), the mean absolute error was 0.41 eV (46% of the mean size) in rev-vdW-DF2, 0.50 (55%) in r²SCAN+rVV10, 0.35 (39%) in optB88-vdW and 0.16 (18%) in RPBE. On average rev-vdW-DF2 put the 7 from the gas 0.56 eV (77%) too low, the 5 splittings on the surface 0.29 eV (31%) too low and the 3 recombinations 0.28 eV (22%) too high. In rev-vdW-DF2, 29 differences between them of over 0.2 eV (0.87 on average) were 58% off, and 86% had the right sign. So rev-vdW-DF2 missed our pass mark (0.2 eV and 25%, with differences under 50% off and 85% right in sign). RPBE met it. Trends between faces are barely tested. No measured case had a halogen, a precursor or a large ligand, or was on Mo or a silicide.", "In all 26 whole reactions that were checked against tabulated enthalpies (of metal halides, carbonyls and RuO₄), all four methods put the way from the gaseous precursor to the film too far uphill, by a mean 1.6 to 1.9 eV a molecule (47% to 57% of the mean size). Their spread doesn't show this error, and how it's shared among the steps is unknown.", "A random 162 steps were searched again on PET-MAD alone, about three times as hard and from another seed. In rev-vdW-DF2 its top was over 0.1 eV lower (about 14% of a typical barrier) in 24, and that much higher in 11. Only 10 of the lower ones were converged saddles that lead to the products, and those were at most 0.5 eV lower.", "As a test of the program alone, VASP made r²SCAN+rVV10 single points on the same structures for 1099 steps of smaller fragments without spin. Its barriers differed from our DFT code's by a mean 0.004 eV (0.6% of their mean size), and by at most 0.03."], "outcome": "The top is a saddle that was converged on DFT's forces, with a negative curvature along its mode. DFT relaxations from its two sides gave the structures before and after it. Those could stop at 0.05 eV/Å, so either may be a shelf and no true minimum.", "top_above_the_reactants_eV": {"rev-vdW-DF2": 0.51, "r²SCAN+rVV10": 0.55, "optB88-vdW": 0.51, "RPBE": 0.51, "range": "0.04 eV, 8% of their mean size (0.04 eV without RPBE)"}, "reaction_energy_eV": {"rev-vdW-DF2": 0.4, "r²SCAN+rVV10": 0.43, "optB88-vdW": 0.39, "RPBE": 0.38, "range": "0.05 eV, 12% of their mean size (0.04 eV without RPBE)", "signs": "agree"}, "rates": {"about": "By transition-state theory, at kT/h over the highest in free energy of the top and the two sides, with no tunnelling, diffusion or count of equivalent paths. Where two fragments meet, a constant is per site, and is to be multiplied by both coverages. The adsorbate's atoms vibrate harmonically on a rigid slab, with imaginary modes and those under 50 cm⁻¹ raised to that, which understates the entropy of what is loosely bound.", "°C": [200, 300, 400], "forward": {"rev-vdW-DF2_zero_point_change_to_the_top_eV": -0.05, "rev-vdW-DF2_prefactor_over_the_top_at_300_°C_per_s": "8.1e+12", "log10_rate_constant_per_s": {"rev-vdW-DF2": [8.0, 8.9, 9.5], "r²SCAN+rVV10": [7.6, 8.6, 9.3], "optB88-vdW": [8.0, 8.9, 9.5], "RPBE": [7.9, 8.9, 9.5], "range": [0.4, 0.3, 0.2], "range_without_RPBE": [0.4, 0.3, 0.2]}}, "backward": {"rev-vdW-DF2_zero_point_change_to_the_top_eV": -0.04, "rev-vdW-DF2_prefactor_over_the_top_at_300_°C_per_s": "4.0e+12", "log10_rate_constant_per_s": {"rev-vdW-DF2": [11.8, 12.0, 12.1], "r²SCAN+rVV10": [11.8, 11.9, 12.1], "optB88-vdW": [11.7, 11.9, 12.0], "RPBE": [11.6, 11.8, 11.9], "range": [0.2, 0.2, 0.2], "range_without_RPBE": [0.1, 0.1, 0.1]}}}, "in_rev-vdW-DF2": {"apart": {"RuH2*": "Ru to 2 Ru and 2 Si; H to 1 Ru (×2)", "RuH*": "Ru to 2 Ru and 2 Si; H to 1 Ru", "H*": "H to 1 Ru"}, "along_the_path": {"before": {"eV_against_the_top_on_the_structures_mesh": -0.51, "parting_Ru1–H3_Å": 1.81, "bonded": "Ru to 2 Ru and 2 Si; H to 1 Ru (×2)"}, "top": {"eV_against_the_top_on_the_structures_mesh": 0.0, "parting_Ru1–H3_Å": 2.45, "bonded": "Ru to 2 Ru and 2 Si; H to 1 Ru (×2)"}, "after": {"eV_against_the_top_on_the_structures_mesh": -0.05, "parting_Ru1–H3_Å": 3.39, "bonded": "Ru to 2 Ru and 2 Si; H to 1 Ru (×2)"}}, "at_the_top": {"bonds_to_the_slab_Å": {"Ru1–Si(s)": [2.2, 2.35], "Ru1–Ru(s)": [2.63, 2.85], "H2–Ru(s)": [1.87], "H3–Ru(s)": [1.71]}, "own_bonds_Å": {"Ru1–H2": 1.71}, "bader_charge_e": -0.91, "bader_charges_e": {"Ru1": -0.51, "H2": -0.2, "H3": -0.2}, "work_function_eV": {"clean": 5.14, "with_it": 4.91}, "d_band_centre_of_the_bonded_atoms_when_clean_eV": -1.33, "largest_move_of_a_slab_atom_Å": 0.27, "wavenumbers_cm-1": "146i 107 165 211 394 426 997 1378 1453", "structure_Å": "Ru1 0.00 0.00 1.54; H2 -1.00 1.39 1.62; H3 0.09 -2.45 1.47; Si(s) 0.96 1.60 0.12; Si(s) -1.04 -1.00 -0.13; Ru(s) 1.84 -0.84 -0.16; Ru(s) -1.73 1.58 -0.09; Ru(s) 0.08 -3.21 -0.06"}}, "run_times": ["a search for a fragment's poses with the learned potential PET-MAD (67 atoms): 109 s on 16 vCPUs (Intel Xeon).", "a search for a step's saddles with the learned potential PET-MAD (67 atoms): 876 s on 16 vCPUs (Intel Xeon).", "rev-vdW-DF2 search for a saddle and its ends in our DFT code, with the learned potential PET-MAD choosing the steps (67 atoms): 606 s on 16 vCPUs (Intel Xeon).", "rev-vdW-DF2 relaxation of a slab in our DFT code (64 atoms): 22 s on 16 vCPUs (AMD EPYC).", "rev-vdW-DF2 single point on a slab in our DFT code, with a search for lower electronic states, 3 runs (64 to 67 atoms): 13 to 310 s each on 16 vCPUs (AMD EPYC, Intel Xeon).", "r²SCAN+rVV10 single point on a slab in our DFT code, with a search for lower electronic states, 2 runs (64 to 67 atoms): 57 to 63 s each on 16 vCPUs (AMD EPYC).", "optB88-vdW single point on a slab in our DFT code, with a search for lower electronic states, 2 runs (64 to 67 atoms): 25 to 55 s each on 16 vCPUs (AMD EPYC, Intel Xeon).", "RPBE single point on a slab in our DFT code, with a search for lower electronic states, 2 runs (64 to 67 atoms): 15 to 38 s each on 16 vCPUs (AMD EPYC, Intel Xeon).", "searches for saddles and their ends with a learned potential, and not DFT (67 atoms): 20 s on one shared H100.", "rev-vdW-DF2 force constants of an adsorbate by finite differences in our DFT code (67 atoms): 334 s on 16 vCPUs (Intel Xeon)."]}